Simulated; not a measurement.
{"formula": "K3Hg2Cl7", "space_group": "I4/mmm", "property": "effective masses", "method": {"name": "r²SCAN+rVV10 without spin–orbit coupling or phonons, as the bare bands' conductivity masses, averaged over each edge's carriers at 300 K", "program": "The DFT code and BoltzTraP2 26.3.1", "known_error": "In our tests against HSE06 with spin–orbit coupling, r²SCAN's mean masses were 8% off for the electrons of 12 semiconductors and 13% off for the holes of nine, which were mostly too light."}, "notes": ["A carrier's mass is the harmonic mean over directions.", "The distance to the next band is the least at one k-point, among the states within 0.1 eV of the edge.", "Spin–orbit coupling on its heavy atoms can change the masses markedly.", "Values are capped at 50 mₑ. A heavier mass is only rough, and the interpolation's noise can make it far too light.", "Coordinates of k are in the reciprocal axes of the conventional cell."], "caution": "The crystal's structure or ground state is in some doubt; see the notes after the results.", "values": {"electron_mass_mₑ": 0.46, "electron_masses_by_direction_mₑ": {"in the ab plane": 0.34, "along c": 2.0}, "electron_density_of_states_mass_mₑ": 0.54, "effective_density_of_conduction_states_at_300_K_per_cm3": 1e+19, "conduction_bottom_at": "Γ", "distance_to_the_next_conduction_band_eV": 1.56, "hole_mass_mₑ": 1.2, "hole_masses_by_direction_mₑ": {"in the ab plane": 0.84, "along c": "over 50"}, "hole_density_of_states_mass_mₑ": 10, "effective_density_of_valence_states_at_300_K_per_cm3": 8.1e+20, "valence_top_at": "zone-boundary point k = (0.5, 0, 0.5)", "distance_to_the_next_valence_band_eV": 0.0}, "structure": {"cell": {"a": 5.266, "c": 25.383}, "sites": [["K", "2a", 0, 0, 0], ["K", "4e", 0, 0, 0.1755], ["Hg", "4e", 0, 0, 0.3957], ["Cl", "2b", 0, 0, 0.5], ["Cl", "4e", 0, 0, 0.2955], ["Cl", "8g", 0, 0.5, 0.0963]], "relaxed_in": "r²SCAN+rVV10", "starting_structure": "a calculated one from the Alexandria database"}, "ground_state": {"method": "r²SCAN+rVV10", "program": "dft", "energy_above_hull_meV_per_atom": 62, "magnetic_order": "none"}, "notes_on_the_results": {"notes": ["Holes, whose edge lies at the zone-boundary point k = (0.5, 0, 0.5): 0.84 mₑ in the ab plane and 90 along c, with a harmonic mean of 1.25. Their density-of-states mass, with all bands and valleys, is 10.1 mₑ. At the edge's own wavevector, the next band lies 0.97 eV lower. Among the states within 0.1 eV of the edge, that vertical distance falls to zero.", "The remaining notes are on the crystal's structure and ground state.", "At its size, the gap in r²SCAN+rVV10 is typically 20 to 40% too narrow, by our tests, and can be under half the real one."]}, "run_times": {"this_property": ["r²SCAN+rVV10 single point with band energies, 2 runs (12 atoms, 25 k-points): 11 s (bands at 1 k-point) and 16 s (bands at 22 k-points) on 4 vCPUs (Intel Xeon).", "r²SCAN+rVV10 single point with band energies, 5 runs (12 atoms, 25 k-points): from 17 s (bands at 256 k-points) to 39 s (bands at 320 k-points) on 16 vCPUs (Intel Xeon), summing to 1.9 min.", "BoltzTraP2, band interpolation and Boltzmann transport (12 atoms, 4 bands, 614 irreducible k-points): 9 s on 4 vCPUs (Intel Xeon).", "Together these used 33 vCPU-minutes."]}}